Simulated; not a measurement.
{"formula": "Y2ZrInC", "space_group": "P4/mmm", "property": "orbital make-up of the electronic states", "method": {"name": "r²SCAN, with Löwdin's projections of the states", "program": "our DFT code", "known_error": "In our tests on 61 crystals, our DFT code and VASP agreed within 0.05 eV on a centre and 1 point on a share nine times in ten, but another choice of orbitals often changes a share by 10 to 60% of itself, and typically moves a centre by 0.1 eV, or by 0.3 for an early metal's d and 0.7 for a metal's p."}, "notes": ["Our DFT code projects the states on free atoms' orbitals, made orthogonal by Löwdin's method, and our own script averages over energy, so counts and shares are approximate.", "A shell's centre is the mean energy of the middle 80% of its filled states, over all its element's atoms, and its marks are the means around their 10% and 90% points. Its count includes its share of the bonds, so a formally empty shell has one too.", "Energies are from the Fermi level, and states are counted down to −17 eV. A shell may have gaps between its marks, so its centre is a mean and needn't be a level. Weight in a distant band can pull a mark far out, and the centre too.", "Densities of states are of both spins, and are converged to about 5%, except beside narrow peaks and in dips. Those at the Fermi level are averaged over about 0.1 eV, so beside a steep edge they take in its tail.", "The rest of the states lies in shells that aren't named, such as most elements' outer s, or in no orbital, as between the atoms. Most metals' empty p shells aren't projected on, so their neighbours' counts and shares take in part of that weight.", "The d shell of Y is wide enough to take in part of the neighbours' states, so its weight in the filled states and at the Fermi level can be too high.", "These states are calculated without spin–orbit coupling, which would split In 5p."], "structure": {"cell": {"a": 4.88, "c": 4.621}, "sites": [["Y", "2e", 0, 0.5, 0.5], ["Zr", "1a", 0, 0, 0], ["In", "1c", 0.5, 0.5, 0], ["C", "1b", 0, 0, 0.5]], "relaxed_in": "r²SCAN", "starting_structure": "a calculated one from the Alexandria database"}, "values": {"filled_shells": {"Y 4d": {"electrons_per_atom": 2.0, "centre_eV": -2.24, "lower_mark_eV": null, "upper_mark_eV": -0.6}, "Zr 4d": {"electrons_per_atom": 2.8, "centre_eV": -2.0, "lower_mark_eV": null, "upper_mark_eV": -0.3}, "In 5s": {"electrons_per_atom": 1.2, "centre_eV": -5.81, "lower_mark_eV": -6.3, "upper_mark_eV": -4.5}, "In 5p": {"electrons_per_atom": 2.6, "centre_eV": -1.71, "lower_mark_eV": -3.3, "upper_mark_eV": -1.0}, "C 2p": {"electrons_per_atom": 3.3, "centre_eV": -2.63, "lower_mark_eV": -3.9, "upper_mark_eV": -1.5}}, "states_at_the_fermi_level_per_eV_per_atom": 0.41, "mean_states_per_eV_per_atom_in_ranges_from_the_fermi_level": {"−1.5 to 0 eV": 0.59, "−0.3 to 0 eV": 0.36, "0 to 0.3 eV": 0.47, "0 to 1.5 eV": 0.62}, "shares_at_the_fermi_level_percent": {"Zr 4d": 50, "Y 4d": 42, "C 2p": 3, "In 5p": 1, "the rest": 4}, "states_at_the_fermi_level_per_eV_per_atom_of_its_element": {"Y 4d": 0.43, "Zr 4d": 1.03, "In 5s": 0.004, "In 5p": 0.016, "C 2p": 0.07}}, "ground_state": {"method": "r²SCAN", "program": "our DFT code", "energy_above_hull_meV_per_atom": 87, "magnetic_order": "none"}, "notes_on_the_results": {"notes": ["Part of Y 4d lies far down, among the s bands, which pull its lower mark down to −6.9 eV, so that isn't given as a value.", "Part of Zr 4d lies far down, among the s bands, which pull its lower mark down to −5.6 eV, so that isn't given as a value.", "Within 1.5 eV of the Fermi level the density of states, per eV and atom and averaged over about 0.1 eV, is highest (1.27) at the lower end of that range. Within 1.5 eV of the Fermi level it is lowest (0.18) at −0.60 eV."]}, "run_times": {"this_property": ["Our DFT code, r²SCAN single point with density of states (5 atoms, 392 k-points, 14×14×14 k-mesh for the density of states): 21 s on 4 vCPUs (AMD EPYC)."]}}